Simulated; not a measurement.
{"formula": "Ga2GeS", "space_group": "I-42d", "property": "surface energy and band edges", "of": {"face": "(1 0 1)", "terminations": ["half a plane of Ga, with Ge at 0.60 Å, Ga at 1.22 Å and Ge at 1.85 Å beneath it as cut", "half a plane of Ga, with S at 0.66 Å, Ga at 1.28 Å and S at 1.91 Å beneath it as cut"]}, "method": {"name": "r²SCAN on a slab, with HSE06 for the band edges that are marked so", "program": "dft", "known_error": "In our tests on ten faces, ionisation energies were on average 0.4 eV off in HSE06 and 0.8 in r²SCAN, and up to 1.1 and 1.7 too low (MgO), and seven faces' affinities 0.3 and 0.4 eV off on average, and up to 0.9 and 1.2; the surface energy is untested."}, "notes": ["The cut leaves half of one plane on each side, and a face that ends in a whole plane can have very different values.", "The cut breaks 5.7 Ga–Ge (2.41 Å) and 5.7 Ga–S (2.45 Å) bonds per nm², for the two new faces together.", "The slab's two sides differ, so its energy and stress are their means, and any pair of numbers is in the order of the terminations.", "The slab is bare and stoichiometric. A learned potential (PET-OMat) chose its cut and starting positions, from which r²SCAN relaxed it, with its middle held. A reconstruction may have been missed.", "The remaining notes are on the crystal's structure and ground state.", "The gap in r²SCAN is typically 20 to 30% too narrow, by our tests."], "caution": "Some of these results are doubtful; see the notes after them.", "structure": {"cell": {"a": 5.582, "c": 11.331}, "sites": [["Ga", "8d", 0.2438, 0.25, 0.125], ["Ge", "4a", 0, 0, 0], ["S", "4b", 0, 0, 0.5]], "relaxed_in": "r²SCAN", "starting_structure": "a calculated one from the Alexandria database", "slab": {"atoms": 64, "thickness_A": 20.0, "surface_cell": {"a": 6.9, "b": 10.49, "gamma": 103.2}}}, "values": {"mean_surface_energy_J_per_m2": 0.78, "ionisation_energy_eV": [4.97, 4.99], "electron_affinity_eV": [3.78, 3.8], "ionisation_energy_hse06_eV": [5.11, 5.14], "electron_affinity_hse06_eV": [3.54, 3.57], "mean_tensile_surface_stress_averaged_over_directions_N_per_m": 1.0, "outer_atoms_move_out_from_slab_middle_A": [{"Ga": -0.64}, {"Ga": 0.28}]}, "ground_state": {"method": "r²SCAN", "program": "dft", "energy_above_hull_meV_per_atom": 11, "magnetic_order": "none"}, "notes_on_the_results": {"notes": ["Relaxing forms new Ge–Ge bonds of 2.70 Å.", "Another cut of this face gives 0.83 J/m².", "Another cut of this face, which the learned potential puts about as low or lower, wasn't calculated to the end or failed a check."]}, "run_times": {"this_property": ["The learned potential PET-OMat, first guess at the structure, which DFT may not use (8 atoms): 8 s on 4 vCPUs (AMD EPYC).", "The learned potential PET-OMat, screening and relaxations of candidate slabs, 3 runs (at most 128 atoms): from 41 s (1 face) to 3.0 min (13 faces) on 16 vCPUs (Intel Xeon), summing to 4.4 min.", "r²SCAN relaxation in a fixed cell, 8 runs (cell with vacuum): from 18 s (24 atoms, 9 k-points, 5 steps) to 1.9 min (64 atoms, 8 k-points, 8 steps) on 16 vCPUs (AMD EPYC), summing to 7.1 min.", "r²SCAN single point, 10 runs: from 9 s (8 atoms, 63 k-points) to 96 s (8 atoms, 1,040 k-points) on 4 vCPUs (AMD EPYC), summing to 5.0 min.", "r²SCAN single point, 13 runs: from 19 s (32 atoms, 12 k-points, cell with vacuum) to 4.0 min (64 atoms, 48 k-points, cell with vacuum) on 16 vCPUs (AMD EPYC), summing to 12 min.", "r²SCAN single point with band energies, 4 runs (cell with vacuum): from 55 s (40 atoms, 9 k-points, bands at 20 k-points) to 2.2 min (64 atoms, 18 k-points, bands at 18 k-points) on 16 vCPUs (AMD EPYC), summing to 6.0 min.", "r²SCAN single point with band energies (8 atoms, 75 k-points, bands at 1 k-point): 6 s on 4 vCPUs (AMD EPYC).", "HSE06 single point with band energies (8 atoms, 75 k-points, bands at 3 k-points): 31 s on 16 vCPUs (Intel Xeon).", "HSE06 single point, 4 runs (cell with vacuum): from 3.1 min (24 atoms, 4 k-points) to 3.2 h (48 atoms, 6 k-points) on 16 vCPUs (AMD EPYC), summing to 4.0 h.", "Together these used 72 vCPU-hours.", "These runs were for 5 cuts of its faces together."]}}